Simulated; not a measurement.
{"formula": "Sb2Te3", "space_group": "R-3m", "property": "a dopant's or impurity's charge states, levels and formation energy", "of": {"defect": "La on Sb's site"}, "series": ["Guests on Sb's site in Sb2Te3 (R-3m)", "La on Sb's site in different crystals"], "results": {"r²SCAN+rVV10": {"method": {"name": "r²SCAN+rVV10 supercell at one k-point, searched from several starting structures in PBEsol, corrected for its size, and set against HSE06's band edges, with the energies of the states that are stable or nearly so from a larger supercell of 95 atoms at four k-points", "program": "VASP 6.6.1 for the supercells and the alignment of the band edges, and our DFT code for the host's permittivities, gap in HSE06 and competing phases, with our own scripts for the search, the relaxations and the size correction", "known_error": "As it's run here, against 16 measured levels of s and p elements on a site (12 in Si or Ge), this method was 0.09 eV off on average, or 7% of the gap (34% at worst), where guessing mid-gap is 31% off. That passed our mark. It gave no value for 2 more. For impurities of all sorts it missed our pass mark in Ge, since it lacked over a fifth of the levels and it often mistook the change from one guest to another: 29 levels were 24% of the gap off on average, and mostly too high. The tests of the method as it's run here weren't blind: the calculation, and our rules for which values count, were refined after results on those cases had been seen, though nothing was fitted to them. Formation energies were checked only for 8 interstitial 3d metals in Si, and were 0.43 eV (16%) from measured ones on average, and mostly too low.", "formation_energies": "They are VASP's, all lowered by 0.01 eV, which is our DFT code's difference from it on single points at a charge of 0, each with its own elements. That is because VASP's PAW files here are lighter."}, "values": {"host_band_gap_in_HSE06_eV": 0.43, "stable_charges": [0], "transition_levels": [], "formation_energy_with_fermi_level_at_valence_band_top_eV": {"0": 0.82}, "formation_energy_with_fermi_level_in_mid_gap_eV": 0.82, "growth_for_these_energies": {"favours_the_defect": "most", "chemical_potentials_from_elements_at_0_K_eV": {"La": -4.46, "Sb": 0.0}, "in_equilibrium_with": ["elemental Sb", "solid LaTe₂ from the Materials Project"]}}, "bader_charges": {"method": "Bader's partition of r²SCAN+rVV10's density in our DFT code, on VASP's structures and spins, in units of e. They are usually much smaller than formal charges.", "by_the_cell's_charge": {"0": {"guest": 1.67, "atom_that_it_replaces": 0.59, "nearest_neighbours": [{"element": "Te", "count": 6, "mean_charge": -0.61, "in_the_perfect_crystal": -0.42}]}}}, "second_code": {"method": "Our DFT code repeated the stable states in r²SCAN+rVV10 as single points on VASP's structures and spins, with its own PAW files and its own energies of the elements. It then searched each for a lower electronic state, with the spin free and the atoms held. The structures, the band edges, any change in a larger supercell and any hydrogen-like estimate are taken from the first calculation, so those aren't checked.", "formation_energy_from_the_elements_in_mid_gap": {"VASP_eV": -3.63, "dft_eV": -3.64, "difference_as_percent": -0.3}, "search_by_charge": {"0": "It found no state more than 0.05 eV lower."}}}, "HSE06": {"method": {"name": "HSE06 supercell at one k-point, with the atoms relaxed from where r²SCAN+rVV10 left them after a search in PBEsol, and corrected for its size, with r²SCAN+rVV10's changes of energy in a larger supercell of 95 atoms at four k-points", "program": "Our DFT code, after the semilocal runs in VASP 6.6.1, with our own scripts for the search, the relaxations and the size correction", "known_error": "As it's run here, against 18 measured levels of s and p elements on a site (13 in Si or Ge), this method was 0.08 eV off on average, or 9% of the gap (36% at worst), and mostly too high, where guessing mid-gap is 32% off. That passed our mark. For impurities of all sorts it missed our pass mark in Ge, since it lacked over a fifth of the levels and it often mistook the change from one guest to another: 30 levels were 24% of the gap off on average, and mostly too high. The tests of the method as it's run here weren't blind: the calculation, and our rules for which values count, were refined after results on those cases had been seen, though nothing was fitted to them."}, "values": {"host_band_gap_eV": 0.47, "stable_charges": [0], "transition_levels": []}}, "DD-RSH-CAM": {"method": {"name": "DD-RSH-CAM supercell at one k-point, with the atoms relaxed from where r²SCAN+rVV10 left them after a search in PBEsol, and corrected for its size, with r²SCAN+rVV10's changes of energy in a larger supercell of 95 atoms at four k-points", "program": "Our DFT code, after the semilocal runs in VASP 6.6.1, with our own scripts for the search, the relaxations and the size correction", "known_error": "As it's run here, against 16 measured levels of s and p elements on a site (13 in Si or Ge), this method was 0.10 eV off on average, or 10% of the gap (42% at worst), and mostly too high, where guessing mid-gap is 31% off. That passed our mark. It gave no value for 2 more. For impurities of all sorts it missed our pass mark in Ge, since it lacked over a fifth of the levels and it often mistook the change from one guest to another: 30 levels were 23% of the gap off on average, and mostly too high. The tests of the method as it's run here weren't blind: the calculation, and our rules for which values count, were refined after results on those cases had been seen, though nothing was fitted to them."}, "values": {"host_band_gap_eV": 0.28, "stable_charges": [0], "transition_levels": []}}}, "agreement": "The functionals r²SCAN+rVV10, HSE06 and DD-RSH-CAM agree that this defect stays neutral, with no donor or acceptor level. These results aren't independent: the hybrids start from r²SCAN+rVV10's structures and spins, or from each other's, and try no other charge, and r²SCAN+rVV10 takes HSE06's band edges.", "formation_energy_from_the_elements_in_mid_gap": {"about": "The guest comes from its element at 0 K, and any atom that it replaces returns to its own, so no compound limits their chemical potentials. The Fermi level is in the middle of HSE06's gap, and each method has its own lowest charge there. The elements have r²SCAN's structures and magnetic orders in each method, but for weak moments and moves worth under 0.05 eV, and any change that r²SCAN found in a larger supercell is added in each. Unless it's noted otherwise, the r²SCAN and rev-vdW-DF2 values are VASP's, shifted by our DFT code's difference from it on single points in r²SCAN. The HSE06 value comes from the same code and supercells as its levels, with no dispersion forces. The rev-vdW-DF2 value comes from single points in VASP on r²SCAN's structures and spins, at each charge within 0.5 eV of the lowest in r²SCAN. HSE06's and rev-vdW-DF2's formation energies haven't been checked against measurements. HSE06's value rests on elemental La, and a hybrid is poorly suited to a metal with partly filled d bands.", "r²SCAN+rVV10": {"program": "VASP, shifted towards our DFT code", "charge": 0, "energy_eV": -3.64}, "HSE06": {"program": "our DFT code", "charge": 0, "energy_eV": -3.73, "by_charge_with_fermi_level_at_valence_band_top_eV": {"0": -3.73}}, "rev-vdW-DF2": {"program": "VASP, shifted towards our DFT code", "charge": 0, "energy_eV": -3.06}, "agreement": {"on_the_sign": "they agree", "spread_eV": 0.67, "spread_as_percent_of_the_mean_size": 19}}, "explaining_quantities": {"about": "These are for the first supercell, and the charges that came out stable, except those whose energy is only an estimate. Each functional relaxes from the last one's structure, and stops once it's predicted to gain under 8 meV more (16 in r²SCAN, after its first step), so distances may be a few hundredths of an Å off its own minimum, or still the last one's. One k-point can split bonds that should be equal, by as much as 6% for a soft centre in a narrow gap, and so a splitting of that size doesn't show a real distortion. A guest's move off its site may be false too. Orbitals are Kohn–Sham ones at the supercell's one k-point, which misses the band edges, and count from that functional's own valence-band top with no correction for the cell's charge, so they aren't transition levels. The nearest atoms needn't all be bonded.", "host_band_edges_on_r²SCAN+rVV10's_structure_with_the_mean_potentials_aligned": {"r²SCAN+rVV10": {"valence_band_top_eV": 0.0, "conduction_band_bottom_eV": 0.26}, "HSE06": {"valence_band_top_eV": -0.16, "conduction_band_bottom_eV": 0.27}}, "host_static_permittivity_in_r²SCAN_principal_values": [32.1, 232.4, 232.4], "r²SCAN+rVV10": {"moments_and_shares": "within VASP's atomic spheres", "nearest_atoms_of_the_replaced_atom_Å": {"Te": [2.98, 3.01, 3.02, 3.16, 3.17, 3.17]}, "by_charge": {"0": {"no_atom_moved_in_this_functional": true, "nearest_atoms_Å": {"Te": [3.17, 3.17, 3.18, 3.19, 3.2, 3.21]}, "guest_off_its_site_Å": 0.03, "largest_move_of_a_host_atom_Å": 0.19, "the_cell's_moment_μB": 0, "highest_filled_orbital": {"eV": -0.31, "percent_on_the_guest": 2}, "lowest_empty_orbital": {"eV": 0.42, "percent_on_the_guest": 1}}}}, "HSE06": {"moments_and_shares": "Hirshfeld's and Voronoi's, in our DFT code", "nearest_atoms_of_the_replaced_atom_Å": {"Te": [2.97, 3.0, 3.0, 3.15, 3.16, 3.16]}, "by_charge": {"0": {"nearest_atoms_Å": {"Te": [3.17, 3.18, 3.19, 3.2, 3.2, 3.23]}, "guest_off_its_site_Å": 0.02, "largest_move_of_a_host_atom_Å": 0.23, "the_cell's_moment_μB": 0, "highest_filled_orbital": {"eV": -0.3, "percent_on_the_guest": 2}, "lowest_empty_orbital": {"eV": 0.7, "percent_on_the_guest": 1}}}}, "DD-RSH-CAM": {"moments_and_shares": "Hirshfeld's and Voronoi's, in our DFT code", "nearest_atoms_of_the_replaced_atom_Å": {"Te": [2.97, 3.0, 3.01, 3.16, 3.17, 3.17]}, "by_charge": {"0": {"nearest_atoms_Å": {"Te": [3.18, 3.19, 3.19, 3.19, 3.2, 3.23]}, "guest_off_its_site_Å": 0.02, "largest_move_of_a_host_atom_Å": 0.22, "the_cell's_moment_μB": 0, "highest_filled_orbital": {"eV": -0.31, "percent_on_the_guest": 2}, "lowest_empty_orbital": {"eV": 0.52, "percent_on_the_guest": 1}}}}}, "structure": {"host": {"relaxed_in": "r²SCAN+rVV10", "relaxed_by": "our DFT code", "cell": {"a": 4.286, "c": 30.922}, "sites": [["Sb", "6c", 0, 0, 0.3973], ["Te", "3a", 0, 0, 0], ["Te", "6c", 0, 0, 0.2145]], "starting_structure": "a measured one from the Crystallography Open Database"}, "defect_in_r²SCAN+rVV10": {"supercell_vectors_Å": [[10.716, -3.712, 0.0], [-4.286, 2.475, -10.307], [0.0, 14.849, 0.0]], "the_16_nearest_atoms_from_the_guest_by_charge_Å": {"0": [["Te", 2.24, -1.29, 1.84], ["Te", 2.16, 1.25, -1.96], ["Te", -2.3, -1.29, 1.78], ["Te", -2.18, 1.25, -1.96], ["Te", -0.01, -2.5, -1.99], ["Te", -0.05, 2.67, 1.78], ["Sb", 4.28, -0.04, 0.1], ["Sb", 2.12, 3.73, 0.04], ["Sb", 2.14, -3.73, 0.05], ["Sb", -4.31, -0.01, 0.03], ["Sb", -2.19, -3.72, 0.06], ["Sb", -2.16, 3.75, 0.06], ["Sb", -0.01, 2.48, -3.96], ["Sb", 2.13, -1.24, -3.98], ["Sb", -2.17, -1.25, -3.98], ["Te", 4.25, 2.5, 1.73]]}}}, "notes": {"on all the methods": ["Charges from +2 to −2 were calculated, in a supercell of 50 atoms whose images lie 11.3 Å apart. There, at one mean-value k-point, away from Γ, VASP relaxed 29 defect structures with PBEsol, and then, with r²SCAN+rVV10, the best at each charge that the defect held. A relaxation stops, often at its first step in the second functional, once it is predicted to gain under 4 meV more in the first or 8 meV in the second (16 after its first step), and that gain is counted. One that runs out of steps may have up to 50 meV left. The size correction (after Kumagai and Oba) uses a static permittivity of 32 to over 200 by axis. Across a direct gap of only 0.29 eV that permittivity may be too large, and so the correction too small. It may also be unconverged. Of the structures in PBEsol, 4 began from random distortions, at a charge of 0. Where PBEsol left other forms near the best there, the lowest few were relaxed in r²SCAN+rVV10 too. That stage found no clearly lower state that is counted.", "An electron that might trap itself beside it wasn't sought.", "Only the nearest neighbours are listed, so longer bonds may be left out.", "Every value leaves out spin–orbit coupling, which in r²SCAN+rVV10 narrows the host's gap by 0.16 eV (59%).", "The host was relaxed with its symmetry kept. On a coarser k-mesh that both codes took, VASP's gap with the supercell's PAW files differs from our DFT code's in HSE06 by −0.080 eV (−18.4%), and in DD-RSH-CAM by −0.078 eV (−27.9%). The conduction-band bottom is set by our DFT code's gap, so depths below it from VASP's cells would change by as much against VASP's own.", "DD-RSH-CAM's share of exact exchange comes from the electronic permittivity in r²SCAN, and wasn't made self-consistent. Fitted to the screening in the random-phase approximation on r²SCAN's bands, its inverse range is 1.18 Å⁻¹.", "Spin–orbit coupling closes the host's gap in r²SCAN, or nearly does, and may invert its bands, so that gap's change may understate how far the edges move.", "The search can still miss a lower structure. In 91 settled defects of a random sample, twelve further random starting structures at each charge that they held lowered the least energy at some Fermi level by over 0.1 eV in 11, in r²SCAN's first supercell. The median of those falls was 0.4 eV (17% of the gap), and the largest 1.9 eV. Counting unstable charges too, 27 of 424 states fell by over 0.1 eV. This record's values include no such further random structures.", "To scale any error here, 0.1 eV is 23% of this crystal's gap in HSE06. The tests and other runs of ours that the methods' notes cite mostly used earlier builds of the programs."], "on r²SCAN+rVV10": ["Aligned by the mean electrostatic potential, HSE06's valence-band top lies 0.16 eV below r²SCAN+rVV10's, and its conduction-band bottom 0.02 eV above r²SCAN+rVV10's, whose gap is 0.26 eV with the supercell's settings. Unless it is said below, a deep level stays put while those edges move, so its depth changes by that edge's shift.", "With r²SCAN+rVV10, VASP also relaxed the states that are stable or nearly so in a larger supercell, of 95 atoms whose images lie 14.9 Å apart, and corrected them likewise. That changed their energies by +0.04 eV at 0. In that cell they and the perfect crystal were last relaxed with four k-points in place of one, which by itself changed their energies by up to 0.16 eV. The results include those changes, while the structures are the first cell's. Any other charge takes the change of the nearest one that was repeated. Counting from the valence-band top, the first cell alone gave no level in the gap.", "The defect is neutral at every Fermi level, with no level in the gap.", "At a charge of 0, it has 6 Te at 3.17 to 3.21 Å, where Sb had 6 Te at 3.00 to 3.17 Å.", "Where La has a partly filled d or f shell, its levels are less sure, since r²SCAN misplaces such a shell.", "The chemical potentials rest on energies at 0 K in r²SCAN+rVV10, by our DFT code, of the elements, the host and any competing phases, each relaxed within its symmetry and searched for lower magnetic states in small cells. Those phases were picked from lists of known and predicted crystals by earlier calculations and learned potentials' estimates, so one may have been missed. Unmeasured cells that seem to be only the host with a little of the guest weren't counted."], "on HSE06": ["Our DFT code then relaxed the perfect cell and one of the defect's structures in HSE06, on the same lattice but without dispersion forces. The perfect cell's atoms moved by up to 0.03 Å, which gained 0.04 eV, and the defect's structures were given the same moves beforehand. The valence-band top and the gap of 0.47 eV are HSE06's by our DFT code for the crystal's own cell, whose atoms were relaxed likewise, but on a k-mesh and with its symmetry kept. That widened the gap by 0.04 eV.", "At each structure's end our DFT code searched for a lower electronic state, with the net spin free. The atoms were held in that search, so it can miss a state that is lower only once they have moved. For the states that count it found none more than 0.03 eV lower.", "With r²SCAN+rVV10, VASP also relaxed the states that are stable or nearly so in a larger supercell, of 95 atoms whose images lie 14.9 Å apart, and corrected them likewise. That changed their energies by +0.04 eV at 0. In that cell they and the perfect crystal were last relaxed with four k-points in place of one, which by itself changed their energies by up to 0.16 eV. HSE06 wasn't run in that cell, and its energies at those charges are given the same changes. Any other charge takes the change of the nearest one that was repeated.", "The defect is neutral at every Fermi level, with no level found in the gap. No positive state was found to be stable in the gap. No negative state was found to be stable in the gap.", "Counting from the valence-band top, the study from r²SCAN+rVV10's energies, in HSE06's gap of 0.43 eV on r²SCAN's structure, has no level in the gap.", "At a charge of 0, it has 6 Te at 3.17 to 3.23 Å, where Sb had 6 Te at 2.99 to 3.16 Å.", "The defect's own relaxation in HSE06 gained 0.02 eV at 0.", "Where La has a partly filled d or f shell, its levels are less sure, since its starting structures and spins come from semilocal functionals, and a hybrid too can misplace such a shell."], "on DD-RSH-CAM": ["Our DFT code then relaxed the perfect cell and one of the defect's structures in DD-RSH-CAM, on the same lattice but without dispersion forces. The perfect cell's atoms moved by up to 0.01 Å, which gained 0.00 eV, and the defect's structures were given the same moves beforehand. The valence-band top and the gap of 0.28 eV are DD-RSH-CAM's by our DFT code for the crystal's own cell, whose atoms were relaxed likewise, but on a k-mesh and with its symmetry kept. That hardly changed the gap. DD-RSH-CAM's share of exact exchange falls from 100% at short range to 3% at long range, which is the inverse of the crystal's electronic permittivity, and is half way between at 0.4 Å.", "At each structure's end our DFT code searched for a lower electronic state, with the net spin free. The atoms were held in that search, so it can miss a state that is lower only once they have moved. For the states that count it found none more than 0.03 eV lower.", "With r²SCAN+rVV10, VASP also relaxed the states that are stable or nearly so in a larger supercell, of 95 atoms whose images lie 14.9 Å apart, and corrected them likewise. That changed their energies by +0.04 eV at 0. In that cell they and the perfect crystal were last relaxed with four k-points in place of one, which by itself changed their energies by up to 0.16 eV. DD-RSH-CAM wasn't run in that cell, and its energies at those charges are given the same changes. Any other charge takes the change of the nearest one that was repeated.", "The defect is neutral at every Fermi level, with no level found in the gap. No positive state was found to be stable in the gap. No negative state was found to be stable in the gap.", "Counting from the valence-band top, the study from r²SCAN+rVV10's energies, in HSE06's gap of 0.4 eV, has no level in the gap.", "At a charge of 0, it has 6 Te at 3.18 to 3.23 Å, where Sb had 6 Te at 2.99 to 3.17 Å.", "The defect's own relaxation in DD-RSH-CAM gained 0.01 eV at 0.", "Where La has a partly filled d or f shell, its levels are less sure, since its starting structures and spins come from semilocal functionals, and a hybrid too can misplace such a shell."]}, "run_times": ["HSE06 single point, with a search for lower states, in our DFT code (50 atoms): 193 s on 8 vCPUs (AMD EPYC).", "HSE06 relaxation, with a search for lower states, in our DFT code, 2 runs (50 atoms): 161 to 531 s each on 8 vCPUs (AMD EPYC, Intel Xeon).", "HSE06 band edges of the host in our DFT code (5 atoms): 8 s on 16 vCPUs (AMD EPYC).", "HSE06 relaxation of the host's own cell in our DFT code (5 atoms): 22 s on 8 vCPUs (Intel Xeon).", "HSE06 band edges of the host in our DFT code (5 atoms): 18 s on 8 vCPUs (Intel Xeon).", "DD-RSH-CAM single point, with a search for lower states, in our DFT code (50 atoms): 222 s on 8 vCPUs (AMD EPYC).", "DD-RSH-CAM relaxation, with a search for lower states, in our DFT code, 2 runs (50 atoms): 157 to 609 s each on 8 vCPUs (AMD EPYC, Intel Xeon).", "DD-RSH-CAM band edges of the host in our DFT code (5 atoms): 7 s on 16 vCPUs (AMD EPYC).", "DD-RSH-CAM relaxation of the host's own cell in our DFT code (5 atoms): 43 s on 8 vCPUs (Intel Xeon).", "DD-RSH-CAM band edges of the host in our DFT code (5 atoms): 16 s on 8 vCPUs (AMD EPYC).", "HSE06 single point of a reference in our DFT code, 2 runs (2 to 4 atoms): 18 to 62 s each on 8 vCPUs (AMD EPYC).", "r²SCAN+rVV10 single point, with a search for lower states, in our DFT code, 2 runs (50 atoms): 55 to 58 s each on 8 vCPUs (Intel Xeon).", "r²SCAN+rVV10 single point of a reference in our DFT code, 2 runs (2 to 4 atoms): 5 to 8 s each on 8 vCPUs (AMD EPYC, Intel Xeon)."]}